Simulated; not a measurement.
{"reaction": "[Pb(H₂O)₆]²⁺ + C₄H₄O₆²⁻ ⇌ [Pb(C₄H₄O₆)(H₂O)₂] + 4 H₂O", "what": "Binding of C₄H₄O₆²⁻, to give Pb(II) with 1 × L-tartrate, at a net charge of 0", "ligand": {"name": "L-tartrate", "as_a_neutral_molecule": "C₄H₆O₆", "SMILES_without_its_movable_protons,_and_with_its_donors_numbered": "[O-:2]C(=[O:3])[C@H]([O-:1])[C@@H]([O-:6])C([O-:4])=[O:5]"}, "about": "An equilibrium in water at 25 °C and infinite dilution, of the sort that decides what wet etches, cleans and polishes dissolve and keep in solution. A complex here has one central atom, and is given in its lowest form found, with whatever number of bound waters that has. Ions and ligands are crossed to fill series, so many of these species would really precipitate, polymerise or react further, or form too slowly to be seen, and none of that is considered.", "series": ["Binding of C₄H₄O₆²⁻, to give M(II) with 1 × L-tartrate, at a net charge of 0", "Binding of L, with a charge of −2, to give Pb(II) with 1 × L, at a net charge of 0", "Binding of C₄H₄O₆²⁻, to give Pb(II) with n × L-tartrate, at a net charge of +2 − 2n"], "method": {"solvent": "There are two models of the water, both inside a continuum. The fuller one gives each solute 12 explicit outer waters, beyond any that are bound to its centre. The other has no outer waters. The continuum has no hydrogen bonds, and hydrates small or highly charged ions too weakly, so without outer waters a reaction that neutralises charge is often too favourable by many powers of ten.", "structures": "The learned potential OrbMol-v2, with a cheap continuum and corrections from DFT, searched the number of bound waters, the donors, the protons' places, the shape and the conformation. The lowest forms were then relaxed in B3LYP-D4 by PySCF, in C-PCM water with SMD's radii, with def2-SVP on H to F, def2-TZVP on heavier atoms (less the main groups' f functions), and diffuse functions on N, chalcogens and halogens. They were ranked by their free energy in ωB97M-V, the main method, less 8 kJ/mol for each bound water, which is our estimate of its gain from outer waters. The lowest was given outer waters, as were any close second and any likely form with one or two more bound waters, which may last only among outer ones. The lowest of those was then taken, by that method and the potential's vibrations, or by DFT's own where those were in doubt. It's used in every method. The model with no outer waters uses the form from which that cluster was begun, which needn't be its own lowest. Except under its clusters, a species is described below as it is with no outer waters.", "outer_waters": "The learned potential searched about 250 arrangements of the outer waters on that form, and B3LYP-D4 relaxed the whole of the likeliest cluster in which the solute keeps its protons and ligands. Its vibrations are from one-sided differences of DFT's forces, less the potential's estimate of their anharmonic error. A solute X has the chemical potential of X(H₂O)₁₂, less that of (H₂O)₁₂ at a twelfth of the liquid's concentration. One minimum so stands for the liquid's many arrangements. Bound waters may come off as it relaxes, which leaves more than 12 outer ones, and those further ones are subtracted at water's own chemical potential. The solute's conformation isn't searched again among the waters, so it may keep an inner hydrogen bond that they would really open. A free ligand, or an ion with only water's ligands, usually has the mean of two or three independent searches. Any CCSD(T) value with outer waters is ωB97M-V's, plus what CCSD(T) changes in the reaction without them, in which each proton is for this counted as H₃O⁺ less H₂O. There is none if a species has another form among the waters.", "free_energies": "All methods share the terms for nuclear motion: a rigid rotor with B3LYP-D4's unscaled harmonic vibrations, from differences of its forces, with Grimme's free-rotor entropy for modes under about 100 cm⁻¹. Small imaginary wavenumbers, which waters' nearly free turns often give, count as real. The terms include the spin's multiplicity and the symmetry number, which for a complex and its clusters is that of its donors on the nearest ideal polyhedron, halved if it's chiral and its ligand isn't. A linear complex has the whole molecule's, if that is larger. Other forms, conformers and orbital degeneracy aren't counted. Solutes are at 1 mol/L, and water is the pure liquid.", "energies": "Final energies are single points by PySCF, in the def2-TZVPD basis with density fitting, in SMD's continuum of water at 25 °C, with SMD18's radii for Br and I and at least 2 Å for each metal. Elements past Kr have def2's scalar-relativistic core potentials, and there is no other relativity, no spin–orbit coupling and no counterpoise correction. The second continuum is C-PCM, with 1.2 times the van der Waals radii (1.32 Å for H, and at least 2.4 Å for metals) and no surface tensions. The values in a vacuum are on the same structures. There most ions with two or more negative charges don't bind their last electrons, which only the basis holds in. CCSD(T) is a composite estimate of its basis limit in a vacuum, with ωB97M-V's solvation energy added: Hartree–Fock in quadruple zeta, MP2's correlation extrapolated from triple and quadruple zeta (both by PySCF), and Psi4's DLPNO-CCSD(T) less its local MP2 in triple zeta, with its normal cut-offs, but for a tight one on pairs and looser ones on triples. The bases are jun-cc-pV(n+d)Z for H, B to F and Al to Cl, cc-pwCVnZ for the d block, and aug-cc-pwCVnZ less its highest diffuse shell for the heavier p block, with core potentials from Cu on. The d block's outer cores and the heavier p block's d shells are correlated, and other cores are frozen. On 14 small reactions of ours, the local approximation was 0.014 eV (0.6% of their mean size) from canonical CCSD(T) on average, and at most 0.04 eV (3%), and bound every complex a little too weakly.", "water": "With outer waters, a water molecule's chemical potential is the step from (H₂O)₁₂ to (H₂O)₁₃, by the means of about 16 searches of each. Without them, it's that of one molecule in the continuum, at 55.34 mol/L.", "properties": "Charges, spins and Wiberg's bond orders are of ωB97M-V's orbitals in SMD, in intrinsic atomic orbitals that are built on the free atoms' Hartree–Fock orbitals. The frontier levels are that calculation's too, where the lowest empty one is often a diffuse state, and the dipole is about the centre of mass.", "tests": "Of 464 species that were searched again with twice the starts, 13 came out over 14 kJ/mol lower with outer waters, which is 2.5 powers of ten in a constant, and 13 as much higher. The largest fall was 25 kJ/mol. Of 925 searches of outer waters on ions that had several, 1 ended over 25 kJ/mol above their middle one, or the lower of two. Such a stray is left out, but wouldn't be noticed in a complex with a ligand, which nearly always has only one. In 189 reactions with no outer waters, ωB97M-V/def2-QZVPPD was 2.9 kJ/mol from the main method on average (4.2% of their free energies' mean size). In 189 reactions with no outer waters, ωB97M-V by Psi4 was 0.9 kJ/mol from the main method on average (1.3% of their free energies' mean size).", "runs": "The runs below include those on rival forms, whose warnings needn't apply to the forms that are used."}, "results": [{"model": "with 12 outer waters", "equation": "[Pb(H₂O)₆]²⁺ + C₄H₄O₆²⁻ ⇌ [Pb(C₄H₄O₆)(H₂O)₂] + 4 H₂O", "known_error": "Against 553 binding constants that were measured, or follow from measured constants, ωB97M-V's values with 12 outer waters were 2.5 powers of ten off on average (50% of their mean size), with a mean error of +1.8. The other methods' average misses were: PBE0-D3(BJ) 3.3, r²SCAN-D4 2.9, CCSD(T) 2.5 (on 131). Between like-charged cases that differ only in the ion or the ligand, the 2741 changes were off by 67% of their measured mean size, and 92% of the 1754 of a power of ten or more had the right sign. Within one oxidation state, the 2708 changes were off by 67% of their measured mean size, and 92% of the 1736 of a power of ten or more had the right sign. The check of ωB97M-V, whose marks were 2 powers of ten, 50% and 85%, was missed. For the 80 with a ligand that we class, like this one, as binding by three or more donors, the mean error was +6.2, with a standard deviation of 4.0. For the 77 with this case's charges, the mean error was +2.1, with a standard deviation of 2.1. For the 24 with this ion, the mean error was +0.6, with a standard deviation of 2.6. For the 13 with this ligand, the mean error was +1.7, with a standard deviation of 2.1.", "scatter": "Independent searches of one solute's outer waters scatter by about 6 kJ/mol, which here is a standard deviation of about 1.4 in the value.", "log₁₀ K of binding": {"ωB97M-V": 4.4, "PBE0-D3(BJ)": 6.5, "r²SCAN-D4": 5.6}, "agreement": "The 3 methods agree in sign, and span 2.1, or 48% of ωB97M-V's value. They share the structures and the model of the water, whose errors aren't in that spread."}, {"model": "with no outer waters", "equation": "[Pb(H₂O)₆]²⁺ + C₄H₄O₆²⁻ ⇌ [Pb(C₄H₄O₆)(H₂O)] + 5 H₂O", "known_error": "Against 553 binding constants that were measured, or follow from measured constants, ωB97M-V's values with no outer waters were 9.3 powers of ten off on average (185% of their mean size), with a mean error of +9.3. The other methods' average misses were: PBE0-D3(BJ) 10.0, r²SCAN-D4 10.1, LC-ωPBE-D3(BJ) 10.4, CCSD(T) 9.1 (on 188). Between like-charged cases that differ only in the ion or the ligand, the 2741 changes were off by 121% of their measured mean size, and 93% of the 1754 of a power of ten or more had the right sign. Within one oxidation state, the 2708 changes were off by 120% of their measured mean size, and 93% of the 1736 of a power of ten or more had the right sign. The check of ωB97M-V, whose marks were 2 powers of ten, 50% and 85%, was missed. For the 80 with a ligand that we class, like this one, as binding by three or more donors, the mean error was +16.8, with a standard deviation of 9.9. For the 77 with this case's charges, the mean error was +10.2, with a standard deviation of 3.4. For the 24 with this ion, the mean error was +7.2, with a standard deviation of 5.2. For the 13 with this ligand, the mean error was +6.7, with a standard deviation of 3.4.", "log₁₀ K of binding": {"ωB97M-V": 12.0, "PBE0-D3(BJ)": 12.1, "r²SCAN-D4": 10.7, "LC-ωPBE-D3(BJ)": 13.7, "CCSD(T)": 14.9}, "agreement": "The 5 methods agree in sign, and span 4.2, or 35% of ωB97M-V's value. They share the structures and the model of the water, whose errors aren't in that spread.", "in_another_continuum": {"ωB97M-V in C-PCM": 16.3}}], "free_energy's_parts_kJ_per_mol": {"ωB97M-V energy in a vacuum": -1360.6, "ωB97M-V SMD solvation": 1369.3, "B3LYP-D4 nuclear motion, with spin and symmetry": -77.2, "total with no outer waters": -68.5, "ωB97M-V change to the model with outer waters": 43.1, "total with 12 outer waters": -25.4}, "species": [{"species": "[Pb(H₂O)₆]²⁺", "spin": "singlet", "coordination_number": 6, "shape": "distorted pentagonal pyramidal", "bonds_to_the_centre": [{"donor": "H₂O", "B3LYP-D4_lengths_Å": [2.496, 2.624, 2.641, 2.651, 2.682, 2.748], "ωB97M-V_bond_orders": [0.26, 0.2, 0.2, 0.19, 0.18, 0.15]}], "ωB97M-V_charges_e": {"Pb": 1.35, "H₂O, on average": 0.11}, "most_positive_proton": {"on": "O", "ωB97M-V_charge_e": 0.43, "B3LYP-D4_bond_length_Å": 0.972}, "ωB97M-V_levels_eV": {"highest filled": -10.929, "lowest empty": 0.47}, "ωB97M-V_dipole_D": 7.43, "ωB97M-V_SMD_solvation_energy_kJ_per_mol": -942.1, "CCSD_T1_diagnostic": 0.0107, "B3LYP-D4_zero_point_energy_kJ_per_mol": 370.8, "symmetry_number": 5, "searched": {"relaxations by the learned potential": 264, "constitutions ranked by DFT": 13, "forms that DFT began to relax": 8}, "other_forms": [{"form": "[Pb(H₂O)₅]²⁺", "spin": "singlet", "shape": "square pyramidal", "donors": {"H₂O": 5}, "free_energy_above_it_with_no_outer_waters_kJ_per_mol": {"ωB97M-V": -4.6, "PBE0-D3(BJ)": -6.3, "r²SCAN-D4": -2.1, "LC-ωPBE-D3(BJ)": -7.9}}, {"form": "[Pb(H₂O)₄]²⁺", "spin": "singlet", "shape": "seesaw", "donors": {"H₂O": 4}, "free_energy_above_it_with_no_outer_waters_kJ_per_mol": {"ωB97M-V": -4.3, "PBE0-D3(BJ)": -5.6, "r²SCAN-D4": 0.9, "LC-ωPBE-D3(BJ)": -10.1}}, {"form": "[Pb(H₂O)₃]²⁺", "spin": "singlet", "shape": "trigonal pyramidal", "donors": {"H₂O": 3}, "free_energy_above_it_with_no_outer_waters_kJ_per_mol": {"ωB97M-V": -1.7, "PBE0-D3(BJ)": -2.8, "r²SCAN-D4": 7.3, "LC-ωPBE-D3(BJ)": -9.8}}], "forms_compared_with_outer_waters": {"about": "Each is from its own search, and as DFT left it. Their free energies are by ωB97M-V and the learned potential's vibrations, and are unsure by about 10 kJ/mol. ", "forms": [{"form": "[Pb(H₂O)₆]²⁺", "spin": "singlet", "shape": "pentagonal pyramidal", "donors": {"H₂O": 6}, "free_energy_kJ_per_mol": 0}, {"form": "[Pb(H₂O)₅]²⁺", "spin": "singlet", "shape": "square pyramidal", "donors": {"H₂O": 5}, "free_energy_kJ_per_mol": 2}, {"form": "[Pb(H₂O)₇]²⁺", "spin": "singlet", "shape": "pentagonal bipyramidal", "donors": {"H₂O": 7}, "free_energy_kJ_per_mol": 9}]}, "its_clusters_with_outer_waters": [{"hydrogen_bonds_given_to_the_outer_waters": 11, "hydrogen_bonds_taken_from_them": 6, "ωB97M-V_charge_on_them_e": 0.38, "B3LYP-D4_bonds_to_the_centre_Å": {"H₂O": [2.484, 2.65, 2.679, 2.708, 2.711, 2.745]}, "ωB97M-V_chemical_potential_less_that_with_no_outer_waters_kJ_per_mol": 3.3}, {"its_form_in_this_cluster": {"form": "[Pb(H₂O)₅]²⁺", "spin": "singlet", "shape": "square pyramidal", "donors": {"H₂O": 5}}, "hydrogen_bonds_given_to_the_outer_waters": 10, "hydrogen_bonds_taken_from_them": 4, "ωB97M-V_charge_on_them_e": 0.47, "B3LYP-D4_bonds_to_the_centre_Å": {"H₂O": [2.477, 2.546, 2.612, 2.627, 2.678]}, "ωB97M-V_chemical_potential_less_that_with_no_outer_waters_kJ_per_mol": 5.2}]}, {"species": "C₄H₄O₆²⁻", "spin": "singlet", "the_ligands'_movable_protons_are_on": {"alcohol O": 2}, "most_positive_proton": {"on": "O", "ωB97M-V_charge_e": 0.388, "B3LYP-D4_bond_length_Å": 0.979}, "ωB97M-V_most_negative_donor's_charge_e": -0.76, "ωB97M-V_levels_eV": {"highest filled": -9.441, "lowest empty": 1.04}, "ωB97M-V_dipole_D": 1.06, "ωB97M-V_SMD_solvation_energy_kJ_per_mol": -818.2, "CCSD_T1_diagnostic": 0.0165, "B3LYP-D4_zero_point_energy_kJ_per_mol": 233.3, "symmetry_number": 2, "searched": {"relaxations by the learned potential": 220, "constitutions ranked by DFT": 2, "forms that DFT began to relax": 2}, "its_clusters_with_outer_waters": [{"hydrogen_bonds_given_to_the_outer_waters": 0, "hydrogen_bonds_taken_from_them": 10, "ωB97M-V_charge_on_them_e": -0.6, "ωB97M-V_chemical_potential_less_that_with_no_outer_waters_kJ_per_mol": -13.2}, {"hydrogen_bonds_given_to_the_outer_waters": 0, "hydrogen_bonds_taken_from_them": 9, "ωB97M-V_charge_on_them_e": -0.59, "ωB97M-V_chemical_potential_less_that_with_no_outer_waters_kJ_per_mol": -13.2}, {"hydrogen_bonds_given_to_the_outer_waters": 0, "hydrogen_bonds_taken_from_them": 9, "ωB97M-V_charge_on_them_e": -0.6, "ωB97M-V_chemical_potential_less_that_with_no_outer_waters_kJ_per_mol": -10.6}]}, {"species": "[Pb(C₄H₄O₆)(H₂O)]", "spin": "singlet", "coordination_number": 4, "shape": "distorted seesaw", "bonds_to_the_centre": [{"donor": "carboxyl O of C₄H₄O₆", "B3LYP-D4_lengths_Å": [2.377, 2.38], "ωB97M-V_bond_orders": [0.35, 0.34]}, {"donor": "alcohol OH of C₄H₄O₆", "B3LYP-D4_lengths_Å": [2.574], "ωB97M-V_bond_orders": [0.2]}, {"donor": "H₂O", "B3LYP-D4_lengths_Å": [2.582], "ωB97M-V_bond_orders": [0.22]}], "ωB97M-V_charges_e": {"Pb": 1.35, "C₄H₄O₆": -1.47, "H₂O": 0.12}, "the_ligands'_movable_protons_are_on": {"alcohol O, bound to the centre": 1, "alcohol O": 1}, "most_positive_proton": {"on": "O", "ωB97M-V_charge_e": 0.426, "B3LYP-D4_bond_length_Å": 0.972}, "ωB97M-V_levels_eV": {"highest filled": -9.95, "lowest empty": 0.684}, "ωB97M-V_dipole_D": 18.29, "ωB97M-V_SMD_solvation_energy_kJ_per_mol": -237.0, "CCSD_T1_diagnostic": 0.0164, "B3LYP-D4_zero_point_energy_kJ_per_mol": 300.2, "symmetry_number": 1, "searched": {"relaxations by the learned potential": 528, "constitutions ranked by DFT": 64, "forms that DFT began to relax": 16}, "other_forms": [{"form": "[Pb(C₄H₄O₆)(H₂O)₃]", "spin": "singlet", "shape": "square pyramidal", "donors": {"carboxyl O of C₄H₄O₆": 2, "H₂O": 3}, "the_ligands'_movable_protons_are_on": {"alcohol O": 2}, "free_energy_above_it_with_no_outer_waters_kJ_per_mol": {"ωB97M-V": 17.2, "PBE0-D3(BJ)": 15.5, "r²SCAN-D4": 9.7, "LC-ωPBE-D3(BJ)": 25.3}}, {"form": "[Pb(C₄H₄O₆)(H₂O)₂]", "spin": "singlet", "shape": "square pyramidal", "donors": {"carboxyl O of C₄H₄O₆": 2, "alcohol OH of C₄H₄O₆": 1, "H₂O": 2}, "the_ligands'_movable_protons_are_on": {"alcohol O, bound to the centre": 1, "alcohol O": 1}, "free_energy_above_it_with_no_outer_waters_kJ_per_mol": {"ωB97M-V": 11.8, "PBE0-D3(BJ)": 12.6, "r²SCAN-D4": 10.1, "LC-ωPBE-D3(BJ)": 15.2}}], "B3LYP-D4_harmonic_wavenumbers_cm⁻¹": "44 60 64 69 92 110 133 155 174 205 206 253 305 333 361 366 396 417 426 432 513 545 658 712 758 852 870 960 1037 1084 1128 1189 1210 1301 1328 1334 1353 1437 1443 1571 1618 1640 3016 3095 3619 3746 3746 3824", "B3LYP-D4_atoms_Å": "Pb 0.000 0.000 0.000; O 0.813 0.071 2.232; C 1.618 -0.808 2.705; O 1.964 -0.877 3.894; C 2.142 -1.871 1.725; O 2.188 -1.286 0.428; C 1.263 -3.154 1.734; O 1.552 -3.913 2.884; C -0.256 -2.894 1.630; O -0.679 -2.185 0.653; O -0.980 -3.423 2.490; H 3.152 -2.172 2.040; H 1.543 -3.721 0.825; O -2.161 0.499 1.324; H 2.447 -1.949 -0.234; H 0.686 -4.100 3.299; H -2.045 0.232 2.251; H -2.352 1.451 1.360", "forms_compared_with_outer_waters": {"about": "Each is from its own search, and as DFT left it. Their free energies are by ωB97M-V and the learned potential's vibrations, and are unsure by about 10 kJ/mol. ", "forms": [{"form": "[Pb(C₄H₄O₆)(H₂O)₂]", "spin": "singlet", "shape": "square pyramidal", "donors": {"carboxyl O of C₄H₄O₆": 2, "alcohol OH of C₄H₄O₆": 1, "H₂O": 2}, "the_ligands'_movable_protons_are_on": {"alcohol O, bound to the centre": 1, "alcohol O": 1}, "free_energy_kJ_per_mol": 0}, {"form": "[Pb(C₄H₄O₆)(H₂O)₃]", "spin": "singlet", "shape": "square pyramidal", "donors": {"carboxyl O of C₄H₄O₆": 2, "H₂O": 3}, "the_ligands'_movable_protons_are_on": {"alcohol O": 2}, "free_energy_kJ_per_mol": 7}, {"form": "[Pb(C₄H₄O₆)(H₂O)₄]", "spin": "singlet", "shape": "square pyramidal", "donors": {"carboxyl O of C₄H₄O₆": 1, "H₂O": 4}, "the_ligands'_movable_protons_are_on": {"alcohol O": 2}, "free_energy_kJ_per_mol": 20}]}, "its_clusters_with_outer_waters": [{"its_form_in_this_cluster": {"form": "[Pb(C₄H₄O₆)(H₂O)₂]", "spin": "singlet", "shape": "square pyramidal", "donors": {"carboxyl O of C₄H₄O₆": 2, "alcohol OH of C₄H₄O₆": 1, "H₂O": 2}, "the_ligands'_movable_protons_are_on": {"alcohol O, bound to the centre": 1, "alcohol O": 1}}, "hydrogen_bonds_given_to_the_outer_waters": 4, "hydrogen_bonds_taken_from_them": 9, "ωB97M-V_charge_on_them_e": -0.18, "B3LYP-D4_bonds_to_the_centre_Å": {"carboxyl O of C₄H₄O₆": [2.439, 2.49], "alcohol OH of C₄H₄O₆": [2.583], "H₂O": [2.539, 2.778]}, "ωB97M-V_chemical_potential_less_that_with_no_outer_waters_kJ_per_mol": -10.1}], "the_first_cluster's_B3LYP-D4_atoms_Å": "Pb 0.000 0.000 0.000; O 0.523 0.656 2.345; C 0.971 -0.215 3.154; O 0.871 -0.132 4.400; C 1.629 -1.469 2.554; O 1.947 -1.198 1.202; C 0.721 -2.727 2.652; O 0.845 -3.344 3.913; C -0.759 -2.471 2.325; O -1.048 -1.777 1.300; O -1.600 -3.003 3.079; H 2.543 -1.687 3.128; H 1.082 -3.417 1.867; O -2.249 1.033 0.565; H 2.118 -2.021 0.644; H -0.066 -3.548 4.202; H -2.624 0.793 1.463; H -2.130 2.018 0.599; O -3.352 0.486 2.920; H -3.655 -0.451 2.890; H -2.730 0.560 3.681; O -4.154 -2.162 2.653; H -4.358 -2.282 1.713; H -3.244 -2.538 2.761; O 2.247 -3.038 -0.631; H 2.880 -2.508 -1.173; H 1.369 -2.873 -1.041; O -1.587 0.973 5.011; H -1.856 0.727 5.908; H -0.690 0.580 4.882; O -0.224 -2.198 -1.683; H -0.228 -1.946 -2.619; H -1.161 -2.443 -1.463; O -3.863 -0.140 -1.313; H -3.302 0.369 -0.677; H -3.610 0.187 -2.189; O 2.255 -1.946 5.980; H 1.940 -2.682 5.424; H 1.832 -1.187 5.520; O -1.871 3.693 0.980; H -1.382 3.526 1.829; H -1.231 4.133 0.401; O -2.743 -2.608 -0.702; H -3.195 -1.774 -0.976; H -2.310 -2.369 0.146; O 3.803 0.529 0.117; H 3.343 1.351 -0.111; H 3.146 0.003 0.627; O -0.530 3.005 3.247; H -1.096 2.675 3.969; H -0.096 2.177 2.925; O 4.013 -1.343 -1.916; H 3.663 -0.983 -2.745; H 3.959 -0.598 -1.269"}], "run_times": ["a search by a learned potential (OrbMol-v2, with a cheap continuum), with single points by B3LYP-D4 in C-PCM water in PySCF, 2 runs (3 to 25 atoms): 18 to 259 s each on 8 vCPUs (AMD EPYC).", "relaxation of the likeliest forms by B3LYP-D4 in C-PCM water, in PySCF, 4 runs (13 to 22 atoms): 79 to 335 s each on 8 vCPUs (AMD EPYC).", "a search by a learned potential (OrbMol-v2, with a cheap continuum), with single points and forces by B3LYP-D4 in C-PCM water in PySCF (22 atoms): 365 s on 8 vCPUs (AMD EPYC).", "relaxation of the likeliest forms by B3LYP-D4 in C-PCM water, in PySCF (3 atoms): 17 s on 4 vCPUs (AMD EPYC).", "vibrations by B3LYP-D4 in C-PCM water, in PySCF, 4 runs (3 to 13 atoms): 5 to 364 s each on 4 vCPUs (AMD EPYC, Intel Xeon).", "def2-TZVPD single points in PySCF, in four functionals in SMD water, and in ωB97M-V also in C-PCM and a vacuum, 12 runs (3 to 22 atoms): 11 to 922 s each on 4 vCPUs (AMD EPYC, Intel Xeon).", "vibrations by B3LYP-D4 in C-PCM water, in PySCF, 6 runs (14 to 24 atoms): 124 to 938 s each on 16 vCPUs (AMD EPYC, Intel Xeon).", "a search for forms with more bound waters by a learned potential (OrbMol-v2, with a cheap continuum), with single points by B3LYP-D4 in C-PCM water in PySCF, 2 runs (22 to 30 atoms): 85 to 212 s each on 8 vCPUs (AMD EPYC).", "a search of outer waters by a learned potential (OrbMol-v2, with a cheap continuum), 12 runs (50 to 66 atoms): 512 to 1,904 s each on 32 vCPUs (AMD EPYC, Intel Xeon).", "relaxation with outer waters by B3LYP-D4 in C-PCM water, in PySCF, 10 runs (50 to 58 atoms): 666 to 1,515 s each on 16 vCPUs (AMD EPYC, Intel Xeon).", "def2-TZVPD single points in PySCF, in three functionals in SMD water, 7 runs (50 to 55 atoms): 645 to 1,261 s each on 16 vCPUs (AMD EPYC, Intel Xeon).", "def2-TZVPD single points in PySCF, in three functionals in SMD water, 5 runs (54 to 66 atoms): 743 to 1,213 s each on 32 vCPUs (AMD EPYC).", "vibrations with outer waters by B3LYP-D4 in C-PCM water, in PySCF, 12 runs (50 to 55 atoms): 1,319 to 3,493 s each on 32 vCPUs (AMD EPYC, Intel Xeon).", "a search by a learned potential (OrbMol-v2, with a cheap continuum), with single points by B3LYP-D4 in C-PCM water in PySCF, 2 runs (14 to 30 atoms): 129 to 995 s each on 16 vCPUs (AMD EPYC).", "relaxation of the likeliest forms by B3LYP-D4 in C-PCM water, in PySCF, 2 runs (30 to 33 atoms): 739 to 1,649 s each on 16 vCPUs (AMD EPYC, Intel Xeon).", "a search by a learned potential (OrbMol-v2, with a cheap continuum), with single points and forces by B3LYP-D4 in C-PCM water in PySCF (33 atoms): 832 s on 16 vCPUs (Intel Xeon).", "def2-TZVPD single points in PySCF, in four functionals in SMD water, and in ωB97M-V also in C-PCM and a vacuum, 3 runs (24 to 30 atoms): 533 to 1,069 s each on 8 vCPUs (AMD EPYC, Intel Xeon).", "relaxation with outer waters by B3LYP-D4 in C-PCM water, in PySCF, 2 runs (60 to 66 atoms): 917 to 1,211 s each on 32 vCPUs (AMD EPYC)."]}